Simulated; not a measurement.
{"film": "amorphous In–Ga oxide (In:Ga = 1:5)", "defect": "a doubly ionised oxygen vacancy", "series": "Oxygen vacancies in whole cells of amorphous In–Ga–Zn oxides, from film to film", "method": "Plane-wave PAW DFT in our DFT code, at the one k-point (¼, ¼, ¼) and at the film's own fixed lattice. r²SCAN found the structures, with the middle of a smooth cutoff at 330 eV in the searches and then at 540 eV. HSE06, DD-PBE0 and HISS are single points at those structures, at 510 eV. DD-PBE0 has 1/ε∞ = 0.298 of exact exchange, by the film's calculated ε∞, and HISS is a double range-separated hybrid. An even number of electrons was relaxed without spin, and then tested for a lower magnetic state in r²SCAN, but not in the hybrids. \"HSE06, relaxed\" has each structure converged again in HSE06. The search alone was at the k-point (½, ½, ½). A site is named by the metals about its O in the perfect film. A vacancy's site is the O's place that is left over when all O are matched to those by the least movement. The vacancy was relaxed at every O, and again with each near O halfway into it. Further starts came from a learned potential, which relaxed nine hard shakes at every O, and annealed the 16 lowest sites for 16 ps at up to 900 K. The neutral vacancy was relaxed at every O and about the lowest ionised forms, with metals drawn together, but had no anneal of its own, which may raise the level. A neutral form counts only if it keeps its electrons, though one that gives them to the conduction band may lie lower. A minimum or a hop wasn't kept if its atoms that move over 0.5 Å (16 or more, for a neutral form) form a chain across the cell, and so join their own images. A glass can relax for good when it's disturbed. So at low or limiting minima the defect was undone and the film relaxed, and any gain of over 0.05 eV was added back there, and at each minimum that is nearer to that film than to the first. That test can miss a gain, so a low site may still owe some of its depth to one. It can also find a gain that a form hadn't taken, which puts that form too high. A vacancy's O was put back in its own place and in other holes, 24 of them for the lowest sites. A minimum's chain across the cell was counted from the first film. But once the search had ended, up to two refused minima of charge +2 were tested further, if they lay over 0.05 eV under the lowest and had no chain as counted from a film that had relaxed for good. Each was kept if it stayed that low after more tests for a gain, and also after allowing for its change against plain vacancies in a cell four times as large. A gain that those tests found was also added back at any kept minimum that is nearer to its film than to every earlier one. The table's energies are r²SCAN single points at 540 eV on the search's structures. An O's lowest minimum may also be one that the search for hops came upon, and the low sites were searched hardest. The cell's lowest were relaxed again at 540 eV. A linear fit of ours, of the hybrids' energies to interatomic distances, then picked any further minima of charge +2 that a hybrid might put under the lowest, and up to three of those were converged too. One was passed over if it lay in another relaxed film, or if its own or a neighbour's undoing showed a gain in r²SCAN, or by that fit one of over half its depth in a hybrid. No value is the fit's. A formation energy has the Fermi level at the same method's conduction edge, with the atoms at rest, counts O from ½O₂ and H from ½H₂, and has Kumagai and Oba's correction for a charge's images, as the mean over the cell's converged structures at that charge. The level is the Fermi level at which the lowest forms that were found at the two charges tie, wherever they lie in the cell. It's counted from that edge, so one in the gap is negative. Lengths, charges and harmonic wavenumbers are r²SCAN's. In, Ga and Zn count as bonded to O within 2.65, 2.35 and 2.5 Å, and to H within 2.45, 2.2 and 2.25. A bond to O is broken or made if it passes that by 0.15 Å on both sides.", "film's_making": "The film is modelled by 8 cubic, periodic and stoichiometric cells of 180 atoms, with no surface and no hydrogen of their own. A learned potential cooled each from a melt, at 10 K/ps from 1,900 to 700 K, at no pressure. r²SCAN relaxed the cells to zero pressure, though a cube keeps a shear stress of about 1 GPa, and aged them: it put a vacancy (neutral, and +2) or a proton at each O, or a hydride beside each metal atom, relaxed, undid that and relaxed again, and kept any form that was over 0.04 eV lower with no O–O or metal–metal bond. A wider search can still find lower ones. A sputtered or ALD film isn't made so, and its structure may differ.", "known_errors": "In six cells of different compositions, r²SCAN's search for the ionised vacancy went on with more starts at every O, about 65% more hops and a longer anneal at 1,000 K, which lowered the lowest site in two, by 0.05 and 0.15 eV (2 and 10% of the long-range barrier). None of those cells was of lowered density. A minimum that is nearer to several relaxed films than to the first takes the greatest of their gains, which may be too much. At the search's own sites every method takes r²SCAN's gain, which the lowest has in about a third of the cells. Some of a site's depth in a hybrid may be a gain of the film's that r²SCAN lacks. The remaining tests were of defects at single sites in such films. Forms in five compositions were relaxed again in cells eight times as large, in r²SCAN at the lower cutoff and with no new search. Some bare vacancies then gave their electrons to the band, and fell by 0.4 to 1.5 eV (30% of r²SCAN's gap or more), so the small cell can hold forms that a film wouldn't. They were all three neutral ones whose filled level lay within 0.3 eV of the conduction edge, three of 13 from there to 0.7, and seven of nine at +1 within 0.6, but none of 13 deeper forms. With electrons kept at the defect, 39 levels moved by 0.05 eV (root mean square; 4% of that gap), and 81 formation energies by 0.06, but 20 others, in which more than five atoms move over 0.5 Å, by 0.18 (15%). At the same structures, 16 r²SCAN levels differed in VASP by 0.04 eV, and 40 formation energies by 0.07 (root mean squares; 3 and 5% of the gap). From each method's conduction edge, 29 levels lay on average 0.57 eV higher in r²SCAN than in the RPA with G₀W₀'s edge, and 0.40 higher in HSE06 (19 and 14% of G₀W₀'s gap). DD-PBE0's and HISS's differed from the RPA's by 2 and 5% of it (root mean squares), though their gaps are 17% wider.", "lab_check": "We found no measured thermodynamic level or formation energy of this defect in an amorphous film, so those and their trends with composition are unchecked. In crystalline ZnO, each method makes the vacancy deep, with no stable +1 charge, as is observed. Its filled level's depth there was 32% (1.0 eV) less than its absorption peak's energy in HSE06, which misses our bar of 0.8 eV, and 9 to 11% less in DD-PBE0 and HISS. With no bar set, 53 neutral vacancies' filled levels in amorphous InGaZnO₄ were compared with the mean optical depths of states in two sorts of transistor, which were put down to vacancies only by comparison with DFT. On average HSE06's were 17 and 31% too shallow, DD-PBE0's 36 and 13% too deep, and HISS's within 15%. HSE06's gap of amorphous InGaZnO₄ is 21% under measured ones, and DD-PBE0's and HISS's are 8 to 9% over.", "cell": {"name": "cell 4", "atoms": "In12 Ga60 O108", "side_Å": 13.06, "film's_density_g/cm³": 5.5, "defects_per_cm³": "4e+20"}, "table_in_r²SCAN": {"columns": "the O that was taken out and its metals; after a plain relaxation, the O whose place is vacant, the furthest move of an atom in Å and the energy; and the energy of the lowest minimum that was found with the first O's place vacant. Energies are in eV, over the table's lowest.", "rows": ["72 InGa2 172 2.1 0.24 1.07", "73 Ga3 73 1.2 1.79 1.79", "74 InGa2 74 0.7 3.31 1.43", "75 InGa2 75 1.1 2.12 1.68", "76 Ga3 76 1.0 0.12 0.12", "77 Ga3 99 1.7 0.59 0.63", "78 InGa2 78 1.1 1.71 1.37", "79 Ga2 79 1.4 0.67 0.50", "80 InGa2 80 1.0 1.50 1.39", "81 Ga3 140 1.4 1.99 1.68", "82 Ga3 123 1.4 1.30 2.54", "83 In2Ga2 83 0.8 0.70 0.47", "84 InGa2 84 1.4 1.56 1.56", "85 Ga3 143 2.8 1.24 none", "86 InGa2 86 1.6 0.00 0.00", "87 InGa2 87 1.0 1.14 1.14", "88 InGa2 88 1.2 2.73 2.73", "89 InGa3 89 1.4 1.76 1.76", "90 InGa2 90 1.4 1.20 1.20", "91 Ga3 91 1.0 2.19 2.19", "92 Ga3 92 1.5 2.05 2.05", "93 Ga3 93 0.8 2.30 2.30", "94 InGa2 94 0.9 2.40 2.40", "95 In2Ga2 97 2.5 0.15 1.59", "96 In2Ga2 96 1.4 1.78 1.77", "97 InGa3 97 0.8 0.15 0.05", "98 InGa2 98 0.8 1.98 1.98", "99 Ga3 99 0.4 0.51 0.25", "100 Ga3 100 1.1 2.51 2.01", "101 Ga3 101 1.1 2.27 1.41", "102 InGa2 154 1.7 2.32 1.90", "103 InGa2 103 0.7 1.84 1.08", "104 Ga3 104 1.2 3.23 2.56", "105 InGa3 105 1.0 1.94 1.93", "106 Ga4 106 1.3 0.95 0.85", "107 InGa2 107 1.4 2.86 2.85", "108 Ga3 108 1.1 2.62 1.28", "109 InGa2 126 1.8 0.21 1.57", "110 Ga3 110 1.0 1.09 0.79", "111 InGa2 111 1.1 1.35 1.35", "112 Ga3 112 1.4 1.15 1.15", "113 InGa2 113 1.2 1.84 1.48", "114 InGa2 114 0.9 2.18 1.50", "115 In2Ga 115 1.0 2.46 1.98", "116 Ga3 116 1.0 1.01 0.37", "117 Ga3 117 1.0 1.36 1.23", "118 Ga3 118 1.3 0.97 0.70", "119 InGa2 119 0.9 2.34 1.92", "120 Ga3 120 0.9 1.98 1.98", "121 Ga3 121 0.9 0.73 0.73", "122 In2Ga 97 2.6 0.11 1.96", "123 Ga3 123 0.8 2.67 1.30", "124 Ga3 124 1.4 1.97 1.97", "125 InGa2 125 0.8 2.05 1.77", "126 Ga3 126 0.9 0.40 0.21", "127 Ga3 127 1.3 1.62 1.62", "128 In2Ga2 128 0.9 2.38 2.38", "129 InGa2 129 0.6 0.78 0.54", "130 Ga2 130 1.5 0.95 0.72", "131 Ga3 176 1.6 1.69 none", "132 InGa2 132 1.0 1.36 1.22", "133 Ga3 133 1.0 1.06 1.00", "134 InGa2 174 1.5 0.53 1.01", "135 InGa2 135 0.9 0.63 0.17", "136 Ga3 136 1.0 2.16 2.16", "137 InGa2 83 2.4 0.70 1.30", "138 InGa3 138 1.1 1.53 1.50", "139 InGa2 139 0.8 1.40 0.98", "140 Ga4 140 0.8 0.48 0.48", "141 InGa2 141 1.4 1.49 1.49", "142 InGa2 142 0.9 0.96 0.96", "143 Ga3 143 0.6 1.24 1.09", "144 In2Ga 144 1.2 2.28 1.80", "145 Ga3 145 1.6 2.19 2.19", "146 Ga3 146 0.9 1.65 1.50", "147 InGa2 147 0.7 0.61 0.61", "148 InGa2 148 0.9 1.73 1.35", "149 InGa2 149 0.9 1.10 0.52", "150 InGa2 150 0.8 1.53 1.53", "151 InGa2 151 1.2 1.75 1.75", "152 Ga3 152 1.4 2.05 1.57", "153 InGa2 153 1.0 1.08 0.70", "154 Ga3 154 1.3 1.77 0.87", "155 Ga3 146 1.4 1.93 2.41", "156 Ga3 156 1.0 1.79 1.79", "157 In2Ga2 157 0.7 1.38 1.15", "158 InGa 158 1.0 2.33 1.45", "159 Ga3 159 1.0 3.01 0.35", "160 Ga3 160 0.9 2.34 2.30", "161 InGa2 161 1.4 1.26 1.26", "162 Ga3 162 1.3 3.11 3.11", "163 InGa2 163 1.1 2.72 2.72", "164 InGa2 164 0.6 2.39 1.34", "165 Ga3 165 0.6 2.28 1.57", "166 Ga3 166 1.2 2.73 2.61", "167 InGa2 148 2.9 1.37 3.60", "168 Ga3 168 1.0 1.84 1.84", "169 Ga3 169 1.2 4.38 2.29", "170 InGa2 143 2.8 1.09 2.24", "171 Ga2 171 0.5 2.68 2.68", "172 In2Ga2 172 0.7 0.24 0.20", "173 Ga3 99 2.3 0.51 1.82", "174 InGa3 174 1.1 0.53 0.41", "175 InGa2 175 1.4 1.11 1.11", "176 InGa2 176 1.1 1.72 1.69", "177 InGa2 177 0.7 2.70 1.51", "178 Ga3 178 1.5 1.49 1.49", "179 InGa2 179 1.3 2.25 2.13"], "after_a_plain_relaxation": {"mean_eV": 1.61, "standard_deviation_eV": 0.83, "mean_by_metals_eV": {"In2Ga2": "1.10 at 6 sites", "InGa3": "1.18 at 5 sites", "Ga2": "1.43 at 3 sites", "InGa2": "1.57 at 44 sites", "In2Ga": "1.61 at 3 sites", "Ga3": "1.79 at 44 sites"}}}, "cell's_gap_eV": {"r²SCAN": 2.01, "HSE06": 3.14, "DD-PBE0": 4.34, "HISS": 4.18, "HSE06, relaxed": 3.17}, "lowest_at_charge_+2": [{"site": "O 86 (InGa2)", "its_metals_in_the_perfect_film_(and_how_many_O_each_has)": "Ga at 1.82 Å (4 O), Ga at 1.97 Å (5 O), In at 2.19 Å (5 O)", "film's_change": {"furthest_move": "Ga by 1.58 Å", "move_over_0.5_Å": "2 Ga, 1 In and 5 O", "bonds_broken": "1 In–O and 3 Ga–O", "bonds_made": "1 In–O and 2 Ga–O"}, "formation_energy_eV": {"r²SCAN": 2.79, "HSE06": 2.99, "DD-PBE0": 3.99, "HISS": 3.86, "HSE06, relaxed": 3.06}, "notes": ["Here or in a minimum beside it the film itself has relaxed for good, for which 0.27 eV, from the search, was added to every method's energy."]}, {"site": "O 97 (InGa3)", "its_metals_in_the_perfect_film_(and_how_many_O_each_has)": "Ga at 1.93 Å (5 O), Ga at 1.95 Å (5 O), Ga at 2.06 Å (5 O), In at 2.26 Å (6 O)", "film's_change": {"furthest_move": "In by 1.27 Å", "move_over_0.5_Å": "1 In, 2 Ga and 4 O", "bonds_broken": "1 In–O and 2 Ga–O", "bonds_made": "1 In–O and 3 Ga–O"}, "atoms_within_3.5_Å_xyz": "O -1.01 -1.15 -1.09; Ga -0.25 -1.98 0.35; O 0.45 2.22 0.69; In 0.09 0.07 -2.50; Ga 2.50 -0.30 0.07; O 1.95 0.24 -1.61; O 1.61 -1.95 0.29; O -2.22 0.46 1.43; O -0.30 -1.64 2.19; Ga -1.30 2.16 1.32; O -0.85 1.86 -2.04; O 2.54 0.55 1.67; Ga 1.34 1.85 2.36; Ga -2.81 -0.98 -1.56; Ga -1.98 -0.88 2.65", "formation_energy_eV": {"r²SCAN": 2.84}, "notes": ["Here or in a minimum beside it the film itself has relaxed for good, for which 0.23 eV, from the search, was added to every method's energy."]}], "lowest_at_charge_0,_from_228_starts": [{"site": "O 132 (InGa2)", "trapped_electrons": {"of_the_highest_filled_level": "Ga with 3 O has 21% (and gains 0.59 e), In with 4 O has 19% (and gains 0.59 e)", "closest_of_those_metals": "Ga–In at 2.58 Å, against 3.55 in the perfect film"}, "film's_change": {"furthest_move": "In by 0.86 Å", "move_over_0.5_Å": "1 In, 2 Ga and 3 O", "bonds_broken": "1 In–O and 3 Ga–O", "bonds_made": "2 Ga–O"}, "atoms_within_3.5_Å_xyz": "In 0.90 -1.05 0.06; Ga 0.93 1.53 0.00; O -0.97 2.01 -0.15; Ga -2.27 0.55 0.26; O -0.48 -2.23 -1.25; O 0.31 -1.93 1.95; O -2.44 -1.25 0.70; O -1.63 0.64 2.24; O 1.62 -0.98 -2.30; O 1.29 0.53 2.80; Ga -0.27 -0.49 3.10; O 1.85 2.02 -1.63; Ga -0.11 -1.25 -2.96; O -0.32 0.93 -3.10; O -2.74 0.72 -1.64; O 2.83 -1.64 0.57; O 1.46 2.75 1.27", "formation_energy_eV": {"r²SCAN": 2.88, "HSE06": 2.63, "DD-PBE0": 2.71, "HISS": 2.94, "HSE06, relaxed": 2.63}}, {"site": "O 130 (Ga2)", "trapped_electrons": {"of_the_highest_filled_level": "Ga with 3 O has 20% (and gains 0.63 e), Ga with 3 O has 18% (and gains 0.57 e)", "closest_of_those_metals": "Ga–Ga at 2.46 Å, against 3.07 in the perfect film"}, "film's_change": {"furthest_move": "O by 0.61 Å", "move_over_0.5_Å": "1 O", "bonds_broken": "1 Ga–O"}, "atoms_within_3.5_Å_xyz": "Ga -1.43 -0.31 0.29; Ga 0.10 1.43 -0.53; O -1.42 -0.28 2.19; O 1.55 1.37 -1.65; O 0.51 -1.33 -2.26; O -1.71 -2.06 -0.42; O 0.85 2.77 0.63; Ga 1.96 -0.29 -2.33; O -1.19 2.56 -1.42; O -3.13 0.40 -0.31; Ga -1.10 -2.08 -2.18; O -1.89 2.35 1.27", "formation_energy_eV": {"r²SCAN": 2.98, "HSE06": 2.78, "DD-PBE0": 2.85, "HISS": 3.09, "HSE06, relaxed": 2.78}}], "level_(+2/0)_from_the_conduction_edge_eV": {"r²SCAN": 0.05, "HSE06": -0.18, "DD-PBE0": -0.64, "HISS": -0.46, "HSE06, relaxed": -0.21}, "methods_agree_on_its_sign": false, "notes": ["The defect was undone at 46 minima of charge +2, and gains of up to 0.39 eV were added back at 101 of all 638."], "run_times": ["rough r²SCAN relaxations of a search, in our DFT code, 133 runs (179 to 180 atoms): 13 to 53 s each on one H200.", "relaxations with a learned potential, and not DFT, 2 runs (179 atoms): 88 to 125 s each on one shared H100.", "anneals by molecular dynamics, and relaxations with a learned potential, and not DFT, 2 runs (179 atoms): 166 to 260 s each on one shared H100.", "r²SCAN single points at the search's sites, with the search for lower states, in our DFT code, 8 runs (179 atoms): 14 to 95 s each on one H200.", "r²SCAN relaxation and single point, in our DFT code, 11 runs (179 to 180 atoms): 11 to 13 s each on one H200.", "single points in HSE06, DD-PBE0, HISS, with the search for lower states, in our DFT code, 19 runs (179 to 180 atoms): 36 to 72 s each on one H200.", "HSE06 relaxation and single point, in our DFT code, 11 runs (179 to 180 atoms): 19 to 25 s each on one H200.", "single points in r²SCAN, HSE06, DD-PBE0, HISS, with the search for lower states, in our DFT code (180 atoms): 137 s on one H200.", "single points in HSE06, with the search for lower states, in our DFT code (180 atoms): 36 s on one H200.", "the whole cell's rough r²SCAN force constants, by finite differences, in our DFT code, 15 runs (179 atoms): 114 to 201 s each on one H200.", "r²SCAN saddle search and single point, in our DFT code, 8 runs (179 atoms): 12 to 22 s each on one H200.", "HSE06 saddle search and single point, in our DFT code, 8 runs (179 atoms): 24 to 41 s each on one H200.", "the molecule O₂ in each method, in our DFT code (2 atoms): 52 s on one H200.", "r²SCAN saddle search and single point, in our DFT code (179 atoms): 272 s on 8 vCPUs (Intel Xeon).", "single points in HSE06, DD-PBE0, HISS, with the search for lower states, in our DFT code (179 atoms): 66 s on one H100.", "HSE06 saddle search and single point, in our DFT code (179 atoms): 34 s on one H100.", "the whole cell's rough r²SCAN force constants, by finite differences, in our DFT code (179 atoms): 154 s on one H100."]}